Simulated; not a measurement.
{"film": "amorphous TeO₂", "guest": "Cu", "charge": "+1", "method": "Plane-wave PAW DFT in our DFT code, at Γ, in fixed periodic cells with one added atom of the guest. Many starts were proposed by a learned potential, and r²SCAN found every structure here, with a cutoff of 330 eV, coarse grids and a held total spin. Energies are single points at those structures, with a free spin and the program's search for lower electronic states, in r²SCAN, r²SCAN+rVV10 and PBEsol at 570 eV, and in HSE06 and DD-PBE0 at 510 eV. (The cutoffs are smooth, and the program's warnings quote their upper ends, 10% higher.) Another method may prefer another site, spin or path than r²SCAN's. DD-PBE0 is PBE0 with 1/ε∞ of exact exchange, here 0.22. A full shell with a wide gap was tested for a magnetic state only in r²SCAN. There is no spin–orbit coupling, and no thermal or zero-point term. A cell's highest filled and lowest empty Kohn–Sham levels are given where they lie at the guest, shifted for its images, which can put them outside the gap.", "cells": "The film is modelled by 6 periodic cells, with no surface, which were chosen from 8 for a low energy and a wide gap. First the learned potential PET-MAD-S 1.6 quenched them from the melt at a median rate of about 50 K/ps, with springs to keep hot anions from pairing. r²SCAN, in an earlier build of our DFT code, then aged each by keeping whichever of over 100 local disturbances lowered it, and r²SCAN+rVV10 relaxed it to zero stress. This record uses 2 of them.", "check_against_measurements": "This film and charge haven't been checked. In the method's main check, which it missed, singly charged ions' barriers in SiO₂ and As₂Se₃ were about a quarter too low. Six looser comparisons were from 56% too low to 31% too high, and four disputed or doubtful measurements were missed by factors of 2 to 9.", "known_errors": "Cells' barriers scatter by a median 21% of their mean. A missed chain leaves a barrier too high, and a missed site too low. Searched twice as hard from another seed, 11 barriers under 2.8 eV moved by a mean of 7% (37% at worst). Higher ones are usually too high: 11 moved by a mean of 12% (39% at worst), mostly downwards. The RPA, at r²SCAN's structures, differed from 113 full shells' barriers by a mean of 4%, and VASP's r²SCAN from 14 barriers by 1%. In cells four times as large, 9 barriers at charge +1 moved by a mean of 1.4%, and 3 other saddles weren't found again. Real films have rarer and deeper traps, and other defects, than a few small cells do.", "film_alone": {"atoms_in_a_cell": {"O": 68, "Te": 34}, "density_g_per_cm3": 5.61, "r²SCAN_permittivity_at_Γ_as_a_median_of_three_cells": {"static": 24.56, "optical": 4.49}, "gap_at_Γ_eV": {"r²SCAN": 3.12, "r²SCAN+rVV10": 3.09, "PBEsol": 2.74, "HSE06": 3.91, "DD-PBE0": 4.42}}, "definitions": "A cell's barrier is the highest top on the lowest chain of hops found that takes the guest from its lowest site to a site at least 10 Å away, and counts from the lowest site. The search, in r²SCAN, pulled the guest from the low sites in many directions, ran elastic bands between some of them, converged the saddles that mattered, and relaxed to both sides of each. The other methods were run only at the first site and r²SCAN's one or two highest tops, so they can miss their own highest. It's that atom's own barrier, with no field and no other defect. The charge is the whole cell's, and the barrier has no correction for its images. The film's strain energy is that of its atoms as they stand, with the guest taken away, over the untouched film. Its lasting change compares the last site with the first, each emptied and relaxed. Two of the film's atoms count as bonded up to 0.33 Å over their covalent radii's sum, unless both are Si, Ge, B or P and they share two or more N, O or C neighbours. A bond is listed as broken or made only if their distance also changes by over 0.5 Å, and a metal's contacts with metals, Si or Ge aren't listed.", "this_charge's_mean_energy_over_the_stablest_at_mid-gap_eV": {"r²SCAN": 0.0, "HSE06": 0.03}, "mean_barrier_eV": {"r²SCAN": 0.94, "r²SCAN+rVV10": 0.93, "PBEsol": 0.84, "HSE06": 0.95, "DD-PBE0": 0.95}, "methods_spread_percent_of_r²SCAN's": 12, "methods_agree_on_the_cells'_order": false, "rates": {"about": "log₁₀ of the rate a second of such a move, from each method's mean barrier, with an assumed prefactor of 10¹³ a second, no field, and the film and the charge unchanged. An error of 0.2 eV is 1.5 powers of ten at 400 °C.", "100 °C": {"r²SCAN": 0.3, "r²SCAN+rVV10": 0.4, "PBEsol": 1.7, "HSE06": 0.2, "DD-PBE0": 0.2, "r²SCAN's_slowest_and_fastest_cells": [-0.3, 1.0]}, "400 °C": {"r²SCAN": 6.0, "r²SCAN+rVV10": 6.0, "PBEsol": 6.7, "HSE06": 5.9, "DD-PBE0": 5.9, "r²SCAN's_slowest_and_fastest_cells": [5.6, 6.4]}}, "by_cell": {"cell 1": {"search": "226 pulls and 8 bands met 64 sites and 20 converged saddles, in 5,765 force calls, of which the last 3,749 gained little or nothing.", "barrier_eV": {"r²SCAN": 0.98, "r²SCAN+rVV10": 0.99, "PBEsol": 0.83, "HSE06": 0.92, "DD-PBE0": 0.93, "RPA on r²SCAN's orbitals, at Γ only, with a screening cutoff of 400 eV": 0.96}, "r²SCAN": {"lowest_site": {"film's_bonds_changed": {"made": {"Te–O": 1}}, "neighbours_Å": "O 1.86, O 1.88, O 2.20, Te 2.96", "guest's_Bader_charge_e": 0.75, "cell's_moment_μB": 0, "highest_filled_level": {"over_the_film's_valence_edge_eV": 1.15, "share_on_the_guest": 0.66}, "film's_strain_energy_eV": 0.79, "atoms_within_3.6_Å_of_the_guest_xyz": "O -0.28 1.75 -0.56; O 0.60 -1.77 0.18; O -1.27 0.41 1.75; O 2.33 1.22 0.37; O -2.15 -1.40 -0.96; Te 2.38 -1.34 -0.62; O 1.21 -0.29 2.66; Te -0.89 -1.13 -2.59; Te -2.41 1.79 1.09; Te 1.08 3.00 -0.32; Te -0.68 -2.82 1.51; O -1.70 0.68 -2.79; Te 2.76 0.77 2.14; O 3.24 -1.14 1.06"}, "highest_top": {"distance_from_the_lowest_site_Å": 5.5, "film's_bonds_changed_since_then": "none", "neighbours_Å": "O 2.04, O 2.06, O 2.07, O 2.32, Te 2.46", "guest's_Bader_charge_e": 0.79, "cell's_moment_μB": 0, "highest_filled_level": {"over_the_film's_valence_edge_eV": 1.13, "share_on_the_guest": 0.74}, "film's_strain_energy_eV": 1.05, "atoms_within_3.6_Å_of_the_guest_xyz": "O -1.80 -0.54 -0.79; O -1.21 1.34 0.99; O 0.90 -1.60 0.95; O 1.40 0.91 1.61; Te 1.71 -1.00 -1.45; O 1.65 1.75 -1.20; Te -0.26 1.45 2.63; Te 2.34 -0.81 1.87; Te -3.12 0.38 0.35; O 3.10 -0.71 -0.19; O -0.57 -2.21 -2.60"}, "hops": [{"top_eV": 0.86, "neighbours_at_the_top_Å": "O 1.89, O 2.41, O 2.48, Te 2.52, Te 2.57", "next_site_eV": 0.31, "neighbours_there_Å": "O 1.91, O 1.92, O 2.28, Te 2.73, Te 2.80", "guest_moves_Å": 2.4, "film's_largest_move_Å": 0.4}, {"top_eV": 0.87, "neighbours_at_the_top_Å": "O 1.94, O 2.08, O 2.43, Te 2.48, Te 2.49", "next_site_eV": 0.25, "neighbours_there_Å": "O 1.85, O 1.89, O 2.35, Te 2.73", "guest_moves_Å": 4.9, "film's_largest_move_Å": 0.5, "lesser_sites_passed": 3}, {"top_eV": 0.98, "neighbours_at_the_top_Å": "O 2.04, O 2.06, O 2.07, O 2.32, Te 2.46", "next_site_eV": 0.52, "neighbours_there_Å": "O 1.91, O 1.99, O 2.06", "guest_moves_Å": 3.5, "film's_largest_move_Å": 0.3, "lesser_sites_passed": 1}, {"top_eV": 0.67, "neighbours_at_the_top_Å": "O 1.93, O 2.01, O 2.18, O 2.46", "next_site_eV": 0.37, "neighbours_there_Å": "O 1.84, O 1.85, Te 3.05", "guest_moves_Å": 1.2, "film's_largest_move_Å": 0.9, "lesser_sites_passed": 1}, {"top_eV": 0.91, "neighbours_at_the_top_Å": "O 1.97, O 2.12, O 2.16, O 2.27, Te 2.45", "next_site_eV": 0.46, "neighbours_there_Å": "O 1.90, O 1.96, O 2.19, Te 2.92, Te 2.94", "guest_moves_Å": 4.2, "film's_largest_move_Å": 0.9}, {"top_eV": 0.6, "neighbours_at_the_top_Å": "O 1.97, O 2.04, Te 2.48, O 2.53, Te 3.02", "next_site_eV": 0.31, "neighbours_there_Å": "O 1.91, O 1.92, O 2.28, Te 2.73, Te 2.80", "guest_moves_Å": 2.6, "film's_largest_move_Å": 0.7, "lesser_sites_passed": 1}], "film's_bonds_changed_at_the_end": "none", "lasting_change_in_the_film_eV": 0.0}}, "cell 2": {"search": "224 pulls and 12 bands met 109 sites and 24 converged saddles, in 7,811 force calls, of which the last 4,249 gained little or nothing.", "barrier_eV": {"r²SCAN": 0.89, "r²SCAN+rVV10": 0.88, "PBEsol": 0.85, "HSE06": 0.98, "DD-PBE0": 0.97}, "r²SCAN": {"lowest_site": {"film's_bonds_changed": {"made": {"Te–O": 1}}, "neighbours_Å": "O 1.90, O 1.93, O 2.36, O 2.36", "guest's_Bader_charge_e": 0.75, "cell's_moment_μB": 0, "highest_filled_level": {"over_the_film's_valence_edge_eV": 0.88, "share_on_the_guest": 0.76}, "film's_strain_energy_eV": 0.96, "atoms_within_3.6_Å_of_the_guest_xyz": "O -0.88 0.56 -1.60; O 1.24 0.05 1.47; O 0.69 -1.87 -1.26; O -0.53 -1.69 1.56; Te 2.77 0.92 0.48; Te -0.26 2.33 -1.90; Te 1.19 -1.82 2.39; Te -1.48 -1.66 -2.41; O 3.22 -0.60 -0.47; O -1.93 2.26 1.48; O 1.41 1.33 -2.86; Te 2.28 -1.60 -2.22"}, "highest_top": {"distance_from_the_lowest_site_Å": 2.6, "film's_bonds_changed_since_then": {"broken": {"Te–O": 1}, "made": {"Te–O": 1}}, "neighbours_Å": "O 1.91, O 2.01, O 2.10, O 2.19, Te 2.54", "guest's_Bader_charge_e": 0.76, "cell's_moment_μB": 0, "highest_filled_level": {"over_the_film's_valence_edge_eV": 0.79, "share_on_the_guest": 0.69}, "film's_strain_energy_eV": 1.54, "atoms_within_3.6_Å_of_the_guest_xyz": "O 1.11 1.54 0.12; O -1.67 0.89 0.69; O -1.24 -1.03 -1.34; O 0.33 -1.83 1.16; Te 1.93 -1.63 0.21; Te -2.33 -1.59 0.09; Te -1.26 2.70 0.65; O 0.95 -2.78 -1.33; Te 0.24 -1.87 -2.82; O 2.72 -0.61 2.00; Te 2.06 2.54 -1.16; O -1.59 2.96 -1.19"}, "hops": [{"top_eV": 0.89, "neighbours_at_the_top_Å": "O 1.91, O 2.01, O 2.10, O 2.19, Te 2.54", "next_site_eV": 0.27, "neighbours_there_Å": "O 1.86, O 1.89, O 2.47", "guest_moves_Å": 4.7, "film's_largest_move_Å": 1.6, "lesser_sites_passed": 4}, {"top_eV": 0.76, "neighbours_at_the_top_Å": "O 1.89, O 1.96, O 2.39, Te 2.73", "next_site_eV": 0.21, "neighbours_there_Å": "O 1.82, O 1.84, O 2.45, Te 2.84, Te 3.04", "guest_moves_Å": 5.1, "film's_largest_move_Å": 1.0, "lesser_sites_passed": 5}, {"top_eV": 0.39, "neighbours_at_the_top_Å": "O 1.90, O 1.90, O 2.30, Te 2.67, Te 2.96", "next_site_eV": 0.16, "neighbours_there_Å": "O 1.87, O 1.87, O 2.35, O 2.44, Te 2.86, Te 2.90", "guest_moves_Å": 0.4, "film's_largest_move_Å": 1.0, "lesser_sites_passed": 1}, {"top_eV": 0.5, "neighbours_at_the_top_Å": "O 1.92, O 2.08, O 2.23, O 2.27, Te 2.69", "next_site_eV": 0.35, "neighbours_there_Å": "O 1.90, O 1.90, O 2.46, Te 2.73", "guest_moves_Å": 2.5, "film's_largest_move_Å": 1.1, "lesser_sites_passed": 1}, {"top_eV": 0.55, "neighbours_at_the_top_Å": "O 2.01, O 2.06, O 2.34, O 2.43, Te 2.61", "next_site_eV": 0.36, "neighbours_there_Å": "O 1.92, O 1.93, O 2.18, Te 2.73", "guest_moves_Å": 2.0, "film's_largest_move_Å": 0.5, "lesser_sites_passed": 1}, {"top_eV": 0.62, "neighbours_at_the_top_Å": "O 1.88, O 1.88, O 2.32, O 2.57", "next_site_eV": 0.3, "neighbours_there_Å": "O 1.96, O 2.02, O 2.06, O 2.13", "guest_moves_Å": 2.7, "film's_largest_move_Å": 0.3, "lesser_sites_passed": 1}], "film's_bonds_changed_at_the_end": {"broken": {"Te–O": 1}}, "lasting_change_in_the_film_eV": -0.07}}}, "run_times": ["further relaxations at one charge, in r²SCAN at the searches' cutoff, in our DFT code, 2 runs (103 atoms): 78 s each on one H200.", "a stretch of the search for hops, in r²SCAN at the searches' cutoff, in our DFT code, 2 runs (103 atoms): 635 to 822 s each on one H200.", "single points in r²SCAN, with the search for lower states, in our DFT code, 7 runs (102 to 103 atoms): 107 to 575 s each on 8 vCPUs (AMD EPYC).", "single points in r²SCAN, then r²SCAN+rVV10, then PBEsol, with the search for lower states, in our DFT code, 6 runs (103 atoms): 101 to 169 s each on 8 vCPUs (AMD EPYC).", "single points in HSE06, then DD-PBE0, with the search for lower states, in our DFT code, 6 runs (103 atoms): 14 s each on one H200.", "relaxations of the film with the guest taken out, in r²SCAN at the searches' cutoff, in our DFT code, 2 runs (102 atoms): 159 to 330 s each on 4 vCPUs (AMD EPYC).", "single point with r²SCAN, then the RPA, in our DFT code, 3 runs (103 atoms): 46 to 51 s each on one H200.", "bands that could complete a lower chain, in r²SCAN at the searches' cutoff, in our DFT code (103 atoms): 42 s on one H100."]}